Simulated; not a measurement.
{"formula": "Sr2Pd3O8", "space_group": "R-3m", "property": "orbital make-up of the electronic states", "method": {"name": "r²SCAN, with Löwdin's projections of the states", "program": "our DFT code", "known_error": "In our tests on 61 crystals, our DFT code and VASP agreed within 0.05 eV on a centre and 1 point on a share nine times in ten, but another choice of orbitals often changes a share by 10 to 60% of itself, and typically moves a centre by 0.1 eV, or by 0.3 for an early metal's d and 0.7 for a metal's p."}, "notes": ["Our DFT code projects the states on free atoms' orbitals, made orthogonal by Löwdin's method, and our own script averages over energy, so counts and shares are approximate.", "A shell's centre is the mean energy of the middle 80% of its filled states, over all its element's atoms, and its marks are the means around their 10% and 90% points. Its count includes its share of the bonds, so a formally empty shell has one too.", "What a shell has below the lowest energy that is counted, as in the 2s bands of N, O and F, is left out, so its count can be short.", "Energies are from the valence-band top, and states are counted down to −12 eV. A shell may have gaps between its marks, so its centre is a mean and needn't be a level. Weight in a distant band can pull a mark far out, and the centre too.", "The shares of the highest filled and the lowest empty state are means over any states that are degenerate with them. Those within 0.3 eV can differ, since a flatter band nearby can outweigh that state.", "The rest of the states lies in shells that aren't named, such as most elements' outer s, or in no orbital, as between the atoms. Most metals' empty p shells aren't projected on, so their neighbours' counts and shares take in part of that weight.", "The empty d shell of Sr is projected on for the shares, and not for the counts.", "The d shell of Sr is wide enough to take in part of the neighbours' states, so its weight in the filled states can be too high."], "caution": "The crystal's structure or ground state is in some doubt; see the notes after the results.", "values": {"filled_shells": {"Pd 4d": {"electrons_per_atom": 7.9, "centre_eV": -4.01, "lower_mark_eV": -6.4, "upper_mark_eV": -1.1}, "O 2p": {"electrons_per_atom": 4.9, "centre_eV": -3.08, "lower_mark_eV": -6.0, "upper_mark_eV": -0.9}}, "shares_within_0.3_eV_of_the_valence_band_top_percent": {"O 2p": 60, "Pd 4d": 34, "Sr 4d": 2, "the rest": 4}, "shares_within_0.3_eV_of_the_conduction_band_bottom_percent": {"Pd 4d": 46, "O 2p": 41, "Sr 4d": 4, "the rest": 9}, "shares_of_the_highest_filled_state_percent": {"O 2p": 60, "Pd 4d": 34, "Sr 4d": 1, "the rest": 5}, "shares_of_the_lowest_empty_state_percent": {"Pd 4d": 47, "O 2p": 37, "Sr 4d": 6, "the rest": 10}}, "structure": {"cell": {"a": 6.221, "c": 16.266}, "sites": [["Sr", "6c", 0, 0, 0.3543], ["Pd", "9d", 0.5, 0, 0.5], ["O", "6c", 0, 0, 0.1065], ["O", "18h", 0.1481, 0.8519, 0.2323]], "relaxed_in": "r²SCAN", "starting_structure": "a calculated one, made by putting other elements into a structure from the Materials Project or the Crystallography Open Database and relaxing it with the learned potential PET-OMat"}, "ground_state": {"method": "r²SCAN", "program": "our DFT code", "energy_above_hull_meV_per_atom": 20, "magnetic_order": "none"}, "notes_on_the_results": {"notes": ["The remaining notes are on the crystal's structure and ground state.", "The crystal lies 20 meV per atom above another structure of this formula, one from Alexandria in space group C2/m.", "In our tests on compounds of Rh, Ir, Pd, Pt or Au with oxygen or a halogen, so narrow a gap in r²SCAN was typically 45 to 65% narrower than HSE06's, which may itself be too wide."]}, "run_times": {"this_property": ["Our DFT code, r²SCAN single point with density of states, 2 runs (13 atoms, 6×6×6 k-mesh, 11×11×11 k-mesh for the density of states): 13 to 14 s each on 16 vCPUs (AMD EPYC).", "Of these, the runs added for the analysis of the shells (methods run: r²SCAN) used 3.5 vCPU-minutes.", "Of these, the runs added for the analysis of the band edges (methods run: r²SCAN) used 3.7 vCPU-minutes.", "A calculation may also rest on runs that weren't added for it."]}}